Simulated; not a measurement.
{"formula": "Ba5Sr", "space_group": "Cmmm", "property": "plasma frequency and Fermi velocity", "method": {"name": "r²SCAN", "program": "The DFT code and BoltzTraP2 26.3.1", "known_error": "In our tests on 28 metals, its plasma frequencies missed the measured ones by 13% in the median and were mostly too high, most of all in the magnets Fe and FeSn, at 1.7 and 2.6 times the measured."}, "notes": ["BoltzTraP2 interpolated the bands from 238 irreducible k-points. The sums over the Fermi surface are at 300 K, without spin–orbit coupling. The plasma frequency is Drude's, unscreened. All electrons are taken to have one mean free path λ, which isn't calculated. Correlations that make electrons heavier are left out.", "These are the figures of the magnetic order that is given, and can change much with that order."], "caution": "The crystal's structure or ground state is in some doubt; see the notes after the results.", "values": {"plasma_frequency_eV": 1.8, "rms_fermi_velocity_1e5_m_per_s": 3.36, "resistivity_times_mean_free_path_1e-16_ohm_m2": 54.0, "lowest_plasma_frequency_eV": 1.34, "highest_plasma_frequency_eV": 2.0, "resistivity_times_mean_free_path_along_best_axis_1e-16_ohm_m2": 44.5, "resistivity_times_mean_free_path_along_worst_axis_1e-16_ohm_m2": 89.7}, "structure": {"cell": {"a": 7.137, "b": 21.627, "c": 5.052}, "sites": [["Ba", "2a", 0, 0, 0], ["Ba", "4i", 0, 0.3337, 0], ["Ba", "4j", 0, 0.1607, 0.5], ["Sr", "2c", 0.5, 0, 0.5]], "relaxed_in": "r²SCAN", "starting_structure": "a calculated one from the Alexandria database"}, "ground_state": {"method": "r²SCAN", "program": "dft", "energy_above_hull_meV_per_atom": 5, "magnetic_order": "ferromagnetic"}, "notes_on_the_results": {"notes": ["The plasma frequency is 2.00 eV along a, 1.98 along c and 1.34 along b, with a root mean square of 1.80.", "The resistivity times λ is 44.5 × 10⁻¹⁶ Ω m² along c, 45.6 along a and 89.7 along b, with a harmonic mean of 54.0.", "The mean plasma frequency is 1.26 eV for the majority spin and 1.28 eV for the minority spin, which add in squares. In these sums the two spins have 0.40 and 0.31 states per eV and atom, with root-mean-square velocities of 3.16 and 3.60 × 10⁵ m/s. With one relaxation time, the current's spin polarisation is 1%, in favour of the minority spin.", "The remaining notes are on the crystal's structure and ground state.", "The crystal's relaxation moved far from the starting structure.", "DFT often gives a metal weak moments that the real one lacks, so this one's may not be real."]}, "run_times": {"this_property": ["r²SCAN single point with band energies, 5 runs (6 atoms, 240 k-points, spin-polarised): from 21 s (bands at 48 k-points) to 57 s (bands at 320 k-points) on 16 vCPUs, summing to 3.1 min.", "BoltzTraP2, band interpolation and Boltzmann transport, 3 runs (6 atoms): from 3 s (14 bands, 100 irreducible k-points) to 4 s (14 bands, 238 irreducible k-points) on 4 vCPUs (AMD EPYC), summing to 11 s.", "Together these used 50 vCPU-minutes."]}}